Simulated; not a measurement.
{"formula": "BaZn3ScGaO7", "space_group": "P6_3mc", "property": "infrared spectrum", "method": {"name": "r²SCAN, from the harmonic vibrations at Γ and the Born charges", "program": "dft", "known_error": "In our tests of r²SCAN on 200 measured infrared and Raman lines of 41 crystals, half of the frequencies were within 1.6% and nine in ten within 7%, soft ones worst, but no intensity was compared with a measurement."}, "notes": ["By symmetry, the optical modes are 13E2, seen in Raman spectra alone; 9A1 + 12E1, seen in both Raman and infrared spectra; and 3A2 + 10B1 + 3B2, seen in neither.", "Only a few kinds of bond are examined in naming a mode's motion, so it may also stretch others.", "The lines are at their harmonic, transverse frequencies. Stability away from Γ wasn't calculated. Intensities are areas, averaged over directions and for a mole of the formula as it's written. A relative one has the largest as 100, and is null where symmetry forbids the line. Brackets give the direction of the field that is absorbed. Only the main shares of the kinetic energy are given.", "The remaining notes are on the crystal's structure and ground state.", "The gap in r²SCAN is typically 20 to 30% too narrow, by our tests."], "caution": "Some of these results are doubtful; see the notes after them.", "values": {"infrared_active_lines": 21, "strongest_line_cm-1": 456, "its_intensity_km_per_mol": 2193, "total_intensity_km_per_mol": 8563, "highest_polar_longitudinal_frequency_cm-1": 686, "lines": [{"frequency_cm-1": 21, "symmetry": "E1 (⊥ c)", "relative_intensity": 0, "raman_active": true, "kinetic_energy": "O 90%"}, {"frequency_cm-1": 27, "symmetry": "E2", "relative_intensity": null, "raman_active": true, "kinetic_energy": "O 51%, Zn 30%, Ba 15%"}, {"frequency_cm-1": 37, "symmetry": "B2", "relative_intensity": null, "raman_active": false, "kinetic_energy": "O 68%, Zn 32%"}, {"frequency_cm-1": 52, "symmetry": "A1 (∥ c)", "relative_intensity": 11, "raman_active": true, "kinetic_energy": "Ba 71%, O 18%"}, {"frequency_cm-1": 58, "symmetry": "E2", "relative_intensity": null, "raman_active": true, "kinetic_energy": "Ba 82%"}, {"frequency_cm-1": 63, "symmetry": "E1 (⊥ c)", "relative_intensity": 14, "raman_active": true, "kinetic_energy": "Ba 70%, O 16%"}, {"frequency_cm-1": 74, "symmetry": "B1", "relative_intensity": null, "raman_active": false, "kinetic_energy": "Ba 95%"}, {"frequency_cm-1": 89, "symmetry": "E2", "relative_intensity": null, "raman_active": true, "kinetic_energy": "Zn 36%, Ga 35%, O 25%"}, {"frequency_cm-1": 105, "symmetry": "A2", "relative_intensity": null, "raman_active": false, "kinetic_energy": "O 80%, Zn 20%"}, {"frequency_cm-1": 109, "symmetry": "A2", "relative_intensity": null, "raman_active": false, "kinetic_energy": "Zn 65%, O 35%"}, {"frequency_cm-1": 118, "symmetry": "E2", "relative_intensity": null, "raman_active": true, "kinetic_energy": "Zn 63%, O 23%"}, {"frequency_cm-1": 131, "symmetry": "E1 (⊥ c)", "relative_intensity": 3, "raman_active": true, "kinetic_energy": "Zn 62%, O 20%"}, {"frequency_cm-1": 134, "symmetry": "B2", "relative_intensity": null, "raman_active": false, "kinetic_energy": "Zn 53%, O 47%"}, {"frequency_cm-1": 139, "symmetry": "B1", "relative_intensity": null, "raman_active": false, "kinetic_energy": "Ga 46%, Zn 32%, O 16%"}, {"frequency_cm-1": 155, "symmetry": "E1 (⊥ c)", "relative_intensity": 0, "raman_active": true, "kinetic_energy": "Zn 86%"}, {"frequency_cm-1": 159, "symmetry": "E2", "relative_intensity": null, "raman_active": true, "kinetic_energy": "Zn 50%, O 44%"}, {"frequency_cm-1": 186, "symmetry": "A1 (∥ c)", "relative_intensity": 5, "raman_active": true, "kinetic_energy": "Ga 34%, O 34%, Zn 18%"}, {"frequency_cm-1": 187, "symmetry": "B1", "relative_intensity": null, "raman_active": false, "kinetic_energy": "Zn 84%"}, {"frequency_cm-1": 190, "symmetry": "E2", "relative_intensity": null, "raman_active": true, "kinetic_energy": "Zn 53%, O 36%"}, {"frequency_cm-1": 195, "symmetry": "E1 (⊥ c)", "relative_intensity": 4, "raman_active": true, "kinetic_energy": "Zn 47%, Ga 28%, O 23%"}, {"frequency_cm-1": 236, "symmetry": "B1", "relative_intensity": null, "raman_active": false, "kinetic_energy": "Sc 41%, O 37%"}, {"frequency_cm-1": 237, "symmetry": "A1 (∥ c)", "relative_intensity": 24, "raman_active": true, "kinetic_energy": "O 45%, Zn 44%"}, {"frequency_cm-1": 269, "symmetry": "A1 (∥ c)", "relative_intensity": 3, "raman_active": true, "kinetic_energy": "Zn 68%, Ga 23%"}, {"frequency_cm-1": 269, "symmetry": "E1 (⊥ c)", "relative_intensity": 64, "raman_active": true, "kinetic_energy": "O 69%"}, {"frequency_cm-1": 279, "symmetry": "E2", "relative_intensity": null, "raman_active": true, "kinetic_energy": "O 56%, Ga 33%"}, {"frequency_cm-1": 290, "symmetry": "B1", "relative_intensity": null, "raman_active": false, "kinetic_energy": "Zn 64%, Ga 22%"}, {"frequency_cm-1": 306, "symmetry": "E1 (⊥ c)", "relative_intensity": 13, "raman_active": true, "kinetic_energy": "Sc 62%, Zn 26%"}, {"frequency_cm-1": 313, "symmetry": "E2", "relative_intensity": null, "raman_active": true, "kinetic_energy": "Sc 66%, Zn 24%"}, {"frequency_cm-1": 314, "symmetry": "A1 (∥ c)", "relative_intensity": 6, "raman_active": true, "kinetic_energy": "Sc 64%, Zn 22%"}, {"frequency_cm-1": 343, "symmetry": "B1", "relative_intensity": null, "raman_active": false, "kinetic_energy": "O 54%, Sc 38%"}, {"frequency_cm-1": 448, "symmetry": "E2", "relative_intensity": null, "raman_active": true, "kinetic_energy": "O 88%", "motion": "stretches Zn–O"}, {"frequency_cm-1": 456, "symmetry": "E1 (⊥ c)", "relative_intensity": 100, "raman_active": true, "kinetic_energy": "O 86%", "motion": "stretches Zn–O"}, {"frequency_cm-1": 462, "symmetry": "A1 (∥ c)", "relative_intensity": 67, "raman_active": true, "kinetic_energy": "O 88%", "motion": "stretches Zn–O"}, {"frequency_cm-1": 463, "symmetry": "E2", "relative_intensity": null, "raman_active": true, "kinetic_energy": "O 86%", "motion": "stretches Zn–O"}, {"frequency_cm-1": 469, "symmetry": "E1 (⊥ c)", "relative_intensity": 0, "raman_active": true, "kinetic_energy": "O 92%", "motion": "stretches Zn–O"}, {"frequency_cm-1": 515, "symmetry": "A2", "relative_intensity": null, "raman_active": false, "kinetic_energy": "O 85%", "motion": "stretches Zn–O"}, {"frequency_cm-1": 515, "symmetry": "B2", "relative_intensity": null, "raman_active": false, "kinetic_energy": "O 85%", "motion": "stretches Zn–O"}, {"frequency_cm-1": 520, "symmetry": "E2", "relative_intensity": null, "raman_active": true, "kinetic_energy": "O 89%", "motion": "stretches Zn–O"}, {"frequency_cm-1": 522, "symmetry": "E1 (⊥ c)", "relative_intensity": 28, "raman_active": true, "kinetic_energy": "O 89%", "motion": "stretches Zn–O"}, {"frequency_cm-1": 545, "symmetry": "B1", "relative_intensity": null, "raman_active": false, "kinetic_energy": "O 92%"}, {"frequency_cm-1": 561, "symmetry": "E2", "relative_intensity": null, "raman_active": true, "kinetic_energy": "O 88%", "motion": "stretches Ga–O and Zn–O"}, {"frequency_cm-1": 581, "symmetry": "E1 (⊥ c)", "relative_intensity": 24, "raman_active": true, "kinetic_energy": "O 92%", "motion": "stretches Zn–O and Ga–O"}, {"frequency_cm-1": 597, "symmetry": "E1 (⊥ c)", "relative_intensity": 13, "raman_active": true, "kinetic_energy": "O 93%", "motion": "stretches Zn–O"}, {"frequency_cm-1": 599, "symmetry": "A1 (∥ c)", "relative_intensity": 2, "raman_active": true, "kinetic_energy": "O 90%", "motion": "stretches Ga–O"}, {"frequency_cm-1": 610, "symmetry": "B1", "relative_intensity": null, "raman_active": false, "kinetic_energy": "O 87%", "motion": "stretches Zn–O"}, {"frequency_cm-1": 615, "symmetry": "E2", "relative_intensity": null, "raman_active": true, "kinetic_energy": "O 95%", "motion": "stretches Zn–O"}, {"frequency_cm-1": 654, "symmetry": "A1 (∥ c)", "relative_intensity": 8, "raman_active": true, "kinetic_energy": "O 97%", "motion": "stretches Zn–O"}, {"frequency_cm-1": 659, "symmetry": "A1 (∥ c)", "relative_intensity": 0, "raman_active": true, "kinetic_energy": "O 99%", "motion": "stretches Ga–O"}, {"frequency_cm-1": 667, "symmetry": "B1", "relative_intensity": null, "raman_active": false, "kinetic_energy": "O 97%", "motion": "stretches Ga–O"}, {"frequency_cm-1": 694, "symmetry": "B1", "relative_intensity": null, "raman_active": false, "kinetic_energy": "O 90%"}]}, "structure": {"cell": {"a": 6.202, "c": 10.073}, "sites": [["Ba", "2b", "1/3", "2/3", 0], ["Zn", "6c", 0.1728, 0.8272, 0.3207], ["Sc", "2b", "1/3", "2/3", 0.6404], ["Ga", "2a", 0, 0, 0.0717], ["O", "2a", 0, 0, 0.2556], ["O", "6c", 0.1643, 0.8357, 0.5156], ["O", "6c", 0.4916, 0.5084, 0.757]], "relaxed_in": "r²SCAN", "starting_structure": "a calculated one from the Materials Project"}, "ground_state": {"method": "r²SCAN", "program": "dft", "energy_above_hull_meV_per_atom": 0, "magnetic_order": "none"}, "notes_on_the_results": {"notes": ["The Born charges, as means over directions and each element's atoms, are 2.74 for Ba, 2.01 for Zn, 4.01 for Sc, 2.74 for Ga and −2.22 for O. A line's dipole needn't follow from the mean Born charges, since their principal values run from −2.93 to −1.74 for O.", "The polar mode at 21 cm⁻¹ is so soft that a small error in the forces would move it far.", "The lowest vibration at Γ, at 21 cm⁻¹, is too near zero to tell whether the crystal would distort."]}, "run_times": {"this_property": ["r²SCAN DFPT Γ-point phonons, permittivity and Born charges with their ground state (26 atoms, 75 k-points, further k-points of its own for the field's response): 2.0 min on 16 vCPUs (AMD EPYC)."]}}